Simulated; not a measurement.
{"formula": "Sr2Cu16Zn", "space_group": "R3m", "property": "Bader charges", "method": {"name": "r²SCAN, with Bader's analysis of the density", "program": "our DFT code", "known_error": "In our tests on over 100 crystals, our DFT code's and VASP's mean charges of an element differed by 0.01 e in the median, and by about 0.3 e at most, in perchlorates, where our DFT code's match a calculation with all the electrons."}, "notes": ["Sites are numbered by element in the order of the structure's list, and are given only where an element's atoms differ by 0.05 e or more.", "A Bader charge is not an oxidation state: in a salt it's usually smaller, and in an alloy it also counts how the atoms share the space.", "Our own script averages the atoms' charges, and gives any maximum of the density on a bond between two like atoms of a non-metal or metalloid to those atoms.", "Electrons between the atoms, as in an electride, count as an atom's unless the density has a maximum there."], "structure": {"cell": {"a": 8.641, "c": 12.52}, "sites": [["Sr", "3a", 0, 0, 0], ["Sr", "3a", 0, 0, 0.3087], ["Cu", "3a", 0, 0, 0.5554], ["Cu", "9b", 0.1626, 0.8374, 0.8282], ["Cu", "9b", 0.1662, 0.8338, 0.4854], ["Cu", "9b", 0.1713, 0.8287, 0.1432], ["Cu", "18c", -0.0001, 0.2886, 0.6517], ["Zn", "3a", 0, 0, 0.7478]], "relaxed_in": "r²SCAN", "starting_structure": "a calculated one from the Alexandria database"}, "values": {"mean_charges_e": {"Sr": 1.35, "Cu": -0.18, "Zn": 0.21}, "charges_of_unlike_sites_e": {"Cu1": -0.06, "Cu2": -0.24, "Cu3": -0.18, "Cu4": -0.22, "Cu5": -0.16}, "mean_basin_volumes_Å3": {"Sr": 17.1, "Cu": 13.9, "Zn": 13.1}}, "ground_state": {"method": "r²SCAN", "program": "our DFT code", "energy_above_hull_meV_per_atom": 23, "magnetic_order": "none"}, "run_times": {"this_property": ["Our DFT code, r²SCAN single point with Bader charges (19 atoms, 400 k-points): 63 s on 16 vCPUs (Intel Xeon)."]}}